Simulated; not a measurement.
{"formula": "Rb2Np2SnSe6", "space_group": "C2/m", "property": "Bader charges", "method": {"name": "r²SCAN+rVV10, with Bader's analysis of the density", "program": "our DFT code", "known_error": "In our tests on over 100 crystals, our DFT code's and VASP's mean charges of an element differed by 0.01 e in the median, and by about 0.3 e at most, in perchlorates, where our DFT code's match a calculation with all the electrons."}, "notes": ["A Bader charge is not an oxidation state: in a salt it's usually smaller, and in an alloy it also counts how the atoms share the space.", "Our own script averages the atoms' charges, and gives any maximum of the density on a bond between two like atoms of a non-metal or metalloid to those atoms.", "The values leave out spin–orbit coupling.", "The remaining notes are on the crystal's structure and ground state.", "A partly filled 5f shell has several states in r²SCAN, and a calculation can end in one that is up to 0.1 eV per atom above the lowest, with another gap and another ranking of the magnetic orders.", "The ground state's moments on neptunium are the spins alone, without the orbital moments that spin–orbit coupling brings. The real moments on neptunium, and their order, may be quite different, or they may vanish.", "r²SCAN puts the filled 5f levels of neptunium too high and the empty ones too low, so the real gap may be much wider than r²SCAN's.", "r²SCAN+rVV10 can choose the wrong magnetic order, or give one to a crystal that really has none."], "caution": "The crystal's structure or ground state is in some doubt; see the notes after the results.", "structure": {"cell": {"a": 7.322, "b": 12.73, "c": 8.253, "beta": 106.09}, "sites": [["Rb", "4g", 0, 0.1591, 0], ["Np", "4h", 0, 0.3339, 0.5], ["Sn", "2c", 0, 0, 0.5], ["Se", "4i", 0.2906, 0, 0.3045], ["Se", "8j", 0.2351, 0.1755, 0.6937]], "relaxed_in": "r²SCAN+rVV10", "starting_structure": "a calculated one from the Alexandria database"}, "values": {"mean_charges_e": {"Rb": 0.81, "Np": 1.91, "Sn": 0.96, "Se": -1.07}, "mean_basin_volumes_Å3": {"Rb": 29.5, "Np": 20.6, "Sn": 24.2, "Se": 38.1}}, "ground_state": {"method": "r²SCAN+rVV10", "program": "our DFT code", "energy_above_hull_meV_per_atom": 31, "magnetic_order": "antiferromagnetic"}, "notes_on_the_results": {"notes": ["The basins leave out 4% of the cell, where the density is under 0.001 electrons per bohr³.", "The remaining notes are on the crystal's structure and ground state.", "The ground state's band edges weren't searched for again with spin–orbit coupling, so its gap with that may be too wide."]}, "run_times": {"this_property": ["Our DFT code, r²SCAN+rVV10 single point with Bader charges (22 atoms, 72 k-points, spin-polarised): 17 min on 16 vCPUs (Intel Xeon)."]}}